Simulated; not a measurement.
{"formula": "Er(ClO4)3·H2O", "space_group": "P-1", "property": "orbital make-up of the electronic states", "method": {"name": "r²SCAN, with Löwdin's projections of the states", "program": "our DFT code", "known_error": "In our tests on 61 crystals, our DFT code and VASP agreed within 0.05 eV on a centre and 1 point on a share nine times in ten, but another choice of orbitals often changes a share by 10 to 60% of itself, and typically moves a centre by 0.1 eV, or by 0.3 for an early metal's d and 0.7 for a metal's p."}, "notes": ["Our DFT code projects the states on free atoms' orbitals, made orthogonal by Löwdin's method, and our own script averages over energy, so counts and shares are approximate.", "A shell's centre is the mean energy of the middle 80% of its filled states, over all its element's atoms, and its marks are the means around their 10% and 90% points. Its count includes its share of the bonds, so a formally empty shell has one too.", "What a shell has below the lowest energy that is counted, as in the 2s bands of N, O and F, is left out, so its count can be short.", "Energies are from the valence-band top, and states are counted down to −12 eV. A shell may have gaps between its marks, so its centre is a mean and needn't be a level. Weight in a distant band can pull a mark far out, and the centre too.", "The shares of the highest filled and the lowest empty state are means over any states that are degenerate with them. Those within 0.3 eV can differ, since a flatter band nearby can outweigh that state.", "The rest of the states lies in shells that aren't named, such as most elements' outer s, or in no orbital, as between the atoms. Most metals' empty p shells aren't projected on, so their neighbours' counts and shares take in part of that weight.", "The d shell of Er is wide enough to take in part of the neighbours' states, so its weight in the filled states can be too high.", "The remaining notes are on the crystal's structure and ground state.", "Er is calculated as trivalent, with its 4f electrons held in the core, so their moment and levels are left out. Its PAW file is pslibrary's, regenerated with an added f projector that was set by agreement with VASP.", "The gap in r²SCAN is usually too narrow, but the 4f levels that are left out, above all Pr's and Tb's, can really lie inside a wide gap, and make the real one narrower still."], "structure": {"cell": {"a": 6.668, "b": 8.047, "c": 9.441, "alpha": 76.76, "beta": 75.51, "gamma": 78.6}, "sites": [["Er", "2i", 0.1408, 0.1816, 0.1864], ["H", "2i", 0.1988, 0.4762, 0.301], ["H", "2i", 0.3321, 0.3135, 0.3772], ["Cl", "2i", 0.2086, 0.4114, 0.8044], ["Cl", "2i", 0.2793, 0.8336, 0.4866], ["Cl", "2i", 0.2953, 0.8208, 0.985], ["O", "2i", 0.0636, 0.5596, 0.8542], ["O", "2i", 0.1074, 0.3272, 0.7311], ["O", "2i", 0.1101, 0.8771, 0.9221], ["O", "2i", 0.1686, 0.8567, 0.6375], ["O", "2i", 0.201, 0.7057, 0.4433], ["O", "2i", 0.23, 0.3518, 0.3145], ["O", "2i", 0.2561, 0.2932, 0.9402], ["O", "2i", 0.2743, 0.9199, 0.1007], ["O", "2i", 0.2387, 1.0012, 0.3885], ["O", "2i", 0.3167, 0.6423, 0.0469], ["O", "2i", 0.397, 0.4668, 0.7154], ["O", "2i", 0.4984, 0.7965, 0.4825], ["O", "2i", 0.4739, 0.8631, 0.8667]], "relaxed_in": "r²SCAN", "starting_structure": "a calculated one from the Materials Project"}, "values": {"filled_shells": {"Er 5d": {"electrons_per_atom": 1.2, "centre_eV": -5.09, "lower_mark_eV": -10.0, "upper_mark_eV": -1.0}, "H 1s": {"electrons_per_atom": 0.3, "centre_eV": -6.77, "lower_mark_eV": -7.9, "upper_mark_eV": -4.1}, "Cl 3p": {"electrons_per_atom": 1.4, "centre_eV": -7.35, "lower_mark_eV": -8.1, "upper_mark_eV": -4.9}, "O 2p": {"electrons_per_atom": 4.7, "centre_eV": -2.85, "lower_mark_eV": -7.6, "upper_mark_eV": -0.2}}, "shares_within_0.3_eV_of_the_valence_band_top_percent": {"O 2p": 99, "the rest": 1}, "shares_within_0.3_eV_of_the_conduction_band_bottom_percent": {"Er 5d": 64, "O 2p": 13, "Cl 3p": 8, "H 1s": 1, "the rest": 14}, "shares_of_the_highest_filled_state_percent": {"O 2p": 99, "the rest": 1}, "shares_of_the_lowest_empty_state_percent": {"Er 5d": 63, "O 2p": 13, "Cl 3p": 9, "H 1s": 1, "the rest": 13}}, "ground_state": {"method": "r²SCAN", "program": "our DFT code", "energy_above_hull_meV_per_atom": 96, "magnetic_order_without_4f_moments": "none"}, "run_times": {"this_property": ["Our DFT code, r²SCAN single point with density of states (38 atoms, 48 k-points, 441-point k-mesh for the density of states): 2.0 min on 16 vCPUs (AMD EPYC)."]}}